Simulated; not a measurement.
{"formula": "LiMg4Ru2H13", "space_group": "P6_3/mmc", "property": "Bader charges", "method": {"name": "r²SCAN, with Bader's analysis of the density", "program": "our DFT code", "known_error": "In our tests on over 100 crystals, our DFT code's and VASP's mean charges of an element differed by 0.01 e in the median, and by about 0.3 e at most, in perchlorates, where our DFT code's match a calculation with all the electrons."}, "notes": ["Sites are numbered by element in the order of the structure's list, and are given only where an element's atoms differ by 0.05 e or more.", "A Bader charge is not an oxidation state: in a salt it's usually smaller, and in an alloy it also counts how the atoms share the space.", "Our own script averages the atoms' charges, and gives any maximum of the density on a bond between two like atoms of a non-metal or metalloid to those atoms.", "The remaining notes are on the crystal's structure and ground state.", "The gap in r²SCAN is typically 20 to 30% too narrow, by our tests."], "structure": {"cell": {"a": 4.673, "c": 18.259}, "sites": [["Li", "2c", "1/3", "2/3", 0.25], ["Mg", "4e", 0, 0, 0.149], ["Mg", "4f", "1/3", "2/3", 0.5526], ["Ru", "4f", "1/3", "2/3", 0.1044], ["H", "2b", 0, 0, 0.25], ["H", "12k", 0.1653, 0.3306, 0.0515], ["H", "12k", 0.5007, 1.0014, 0.6596]], "relaxed_in": "r²SCAN", "starting_structure": "a calculated one from the Materials Cloud three-dimensional crystals database, as copied in the data set Massive Atomic Diversity"}, "values": {"mean_charges_e": {"Li": 0.9, "Mg": 1.7, "Ru": -0.38, "H": -0.53}, "charges_of_unlike_sites_e": {"H1": -0.84, "H2": -0.52, "H3": -0.49}, "mean_basin_volumes_Å3": {"Li": 3.8, "Mg": 5.7, "Ru": 18.2, "H": 8.4}}, "ground_state": {"method": "r²SCAN", "program": "our DFT code", "energy_above_hull_meV_per_atom": 0, "magnetic_order": "none"}, "run_times": {"this_property": ["Our DFT code, r²SCAN single point with Bader charges (40 atoms, 128 k-points): 12 s on 16 vCPUs (AMD EPYC)."]}}